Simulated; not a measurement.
{"formula": "RbY(TeO3)2", "space_group": "Pnma", "property": "the band gap in the modified Becke–Johnson potential, a semilocal stand-in for a hybrid", "method": {"name": "the mBJ potential, starting from the crystal as relaxed in r²SCAN", "program": "VASP 6.6.1", "run_in": "mBJ", "in_general": "Tran and Blaha's potential (2009) is made for gaps. It is self-consistent on the ground state's structure and magnetic order, without spin–orbit coupling. In our tests against measured gaps, it erred by 0.2 eV without bias for 29 common s–p semiconductors, where r²SCAN was 0.55 too low. mBJ averaged 0.7 too low for wide-gap insulators, 0.4 for empty d shells and 1.3 for copper(I). Open d shells can be far off. VASP gives the potential and its levels, and our own scripts find the band edges.", "caveats": ["The authors of mBJ fitted its two parameters to the measured band gaps of 23 solids, and this crystal may have been among them."]}, "structure": {"cell": {"a": 13.821, "b": 6.062, "c": 8.679}, "sites": [["Rb", "4c", 0.1338, 0.25, 0.0045], ["Y", "4c", 0.4073, 0.25, 0.7875], ["Te", "4c", 0.1954, 0.25, 0.506], ["Te", "4c", 0.4232, 0.25, 0.2165], ["O", "4c", 0.3273, 0.25, 0.5571], ["O", "4c", 0.4778, 0.25, 0.0203], ["O", "8d", 0.0081, 0.5143, 0.8003], ["O", "8d", 0.1985, 0.0131, 0.3691]], "relaxed_in": "r²SCAN", "starting_structure": "a measured one from the Crystallography Open Database"}, "values": {"band_gap_in_mBJ_in_eV": 4.02, "excess_of_the_least_direct_gap_over_the_band_gap_in_mBJ_in_eV": 0}, "notes_on_the_results": {"notes": ["Band gap in mBJ, by VASP, on the structure that r²SCAN gave: 4.02 eV, direct, at Γ.", "The potential's strength c, which follows from the cell's mean of |∇ρ|/ρ, is 1.39. Becke and Johnson's own potential has c = 1.", "Band gap in r²SCAN itself, by our DFT code in the ground state: 3.50 eV, direct, at Γ."]}, "run_times": {"this_calculation": ["VASP, mBJ ground state and band-edge search (40 atoms, 12 k-points): 25 min on 16 vCPUs (AMD EPYC)."]}}